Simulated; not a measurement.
{"formula": "CsThTe2Br", "space_group": "P2_1/m", "property": "spin–orbit splittings at the band edges", "method": {"name": "r²SCAN with spin–orbit coupling", "program": "dft", "known_error": "In our tests on 11 semiconductors with no atom heavier than tellurium, r²SCAN's split-off energies were typically 5% under the measured ones (in Carrier and Wei, arXiv:cond-mat/0403409), while its gaps are usually too narrow, and its spin splittings have had only one test against measurement (Sakano et al., arXiv:1205.3005)."}, "notes": ["The bands, and so the gap, were made self-consistent with spin–orbit coupling, with no atom moved.", "The crystal has an inversion, which with time reversal keeps every level twofold, so no band's spins are split.", "Coordinates of k are in the reciprocal axes of the conventional cell.", "The remaining notes are on the crystal's structure and ground state.", "The gap in r²SCAN+rVV10 is typically 20 to 30% too narrow, by our tests."], "caution": "The crystal's structure or ground state is in some doubt; see the notes after the results.", "structure": {"cell": {"a": 9.989, "b": 4.578, "c": 9.903, "beta": 107.45}, "sites": [["Cs", "2e", 0.2077, 0.25, 0.2954], ["Th", "2e", 0.3496, 0.25, 0.8084], ["Te", "2e", 0.6114, 0.25, 0.3825], ["Te", "2e", 0.6777, 0.25, 0.9753], ["Br", "2e", 0.0558, 0.25, 0.6818]], "relaxed_in": "r²SCAN+rVV10", "starting_structure": "a calculated one from the Alexandria database"}, "values": {"r²SCAN_gap_without_the_coupling_eV": 1.91, "r²SCAN_gap_with_the_coupling_eV": 1.83, "valence_top_at": "zone-boundary point k = (0.5, 0, −0.5)", "conduction_bottom_at": "Γ", "valence_spin_splitting_meV": 0, "valence_spin_splitting_coefficient_α_eV_Å": 0, "conduction_spin_splitting_meV": 0, "conduction_spin_splitting_coefficient_α_eV_Å": 0}, "ground_state": {"method": "r²SCAN+rVV10", "program": "dft", "energy_above_hull_meV_per_atom": 48, "magnetic_order": "none"}, "notes_on_the_results": {"notes": ["Without the coupling, neither edge is a threefold level that lies clear of the other bands, so no split-off energy is given.", "The remaining notes are on the crystal's structure and ground state.", "The crystal's relaxation moved far from the starting structure."]}, "run_times": {"this_property": ["r²SCAN single point, 2 runs (10 atoms): 17 s (30 k-points) and 34 s (100 k-points) on 4 vCPUs (Intel Xeon).", "r²SCAN single point with band energies (10 atoms, 30 k-points, bands at 69 k-points): 12 s on 16 vCPUs (Intel Xeon).", "r²SCAN single point with band energies (10 atoms, 30 k-points, bands at 35 k-points): 35 s on 4 vCPUs (Intel Xeon).", "r²SCAN+SOC single point with band energies (10 atoms, 30 k-points, with a search for the band edges over many further k-points): 32 s on 16 vCPUs (Intel Xeon).", "Together these used 17 vCPU-minutes."]}}